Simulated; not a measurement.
{"formula": "Sc3GaO6", "space_group": "Cmc2_1", "property": "Seebeck coefficient against doping and temperature", "of": {"carriers": "holes"}, "method": {"name": "Boltzmann equation at a constant relaxation time, on r²SCAN's bands with spin–orbit coupling", "program": "The DFT code and BoltzTraP2 26.3.1", "known_error": "In our only tests with gaps over 1 eV in r²SCAN, on three oxides and TiCoSb, whose gaps reach 2.2 eV, it fell short of all 14 measured coefficients, typically by a third."}, "notes": ["BoltzTraP2 interpolated the bands from 209 k-points that symmetry leaves distinct, and misses further points near the edges by about 2 meV.", "Each mass is that of one parabolic band with as many holes and the same conductivity or Seebeck coefficient.", "The values without an axis are for grains of all orientations side by side.", "While one sign of carrier conducts, the coefficient depends on how the relaxation time changes with energy, and not on its length. The second set of values has scattering in proportion to the density of states, which in doped crystals missed measurements by more, nearly always falling short, and sometimes had the wrong sign.", "Doping only moves the Fermi level in the static crystal's bands, which is crude at 10²¹ per cm³. Phonon drag and polarons are left out, and whether the crystal can be so doped or so heated isn't calculated.", "The remaining notes are on the crystal's structure and ground state.", "The gap in r²SCAN is typically 20 to 30% too narrow, by our tests."], "caution": "Some of these results are doubtful; see the notes after them.", "values": {"net_doping_per_cm3": [1e+18, 1e+19, 1e+20, 1e+21], "seebeck_coefficient_microvolt_per_K": {"300 K": [585, 388, 201, 78], "600 K": [710, 512, 318, 159], "900 K": [789, 591, 395, 214]}, "seebeck_coefficient_with_scattering_by_density_of_states_microvolt_per_K": {"300 K": [518, 322, 138, -4], "600 K": [618, 420, 225, 52], "900 K": [688, 490, 293, 108]}, "seebeck_coefficient_by_axis_microvolt_per_K": {"a": {"300 K": [584, 387, 199, 60], "600 K": [688, 490, 296, 125], "900 K": [756, 558, 361, 176]}, "b": {"300 K": [580, 383, 196, 94], "600 K": [745, 548, 357, 217], "900 K": [844, 646, 450, 270]}, "c": {"300 K": [596, 400, 219, 148], "600 K": [773, 575, 383, 216], "900 K": [841, 643, 446, 256]}}, "conductivity_over_relaxation_time_1e18_per_ohm_m_s": {"300 K": [0.019, 0.19, 1.8, 13], "600 K": [0.013, 0.13, 1.3, 10], "900 K": [0.009, 0.09, 0.89, 7.7]}, "conductivity_over_relaxation_time_by_axis_1e18_per_ohm_m_s": {"a": {"300 K": [0.043, 0.43, 4.2, 28], "600 K": [0.028, 0.28, 2.7, 19], "900 K": [0.017, 0.17, 1.6, 13]}, "b": {"300 K": [0.0076, 0.076, 0.72, 4.7], "600 K": [0.0057, 0.057, 0.55, 4.8], "900 K": [0.0049, 0.049, 0.48, 4.6]}, "c": {"300 K": [0.0063, 0.063, 0.61, 6.1], "600 K": [0.0061, 0.061, 0.61, 6.2], "900 K": [0.0055, 0.055, 0.55, 5.4]}}, "fermi_level_below_the_valence_band_top_eV": {"300 K": [-0.11, -0.05, 0.02, 0.13], "600 K": [-0.29, -0.18, -0.05, 0.09], "900 K": [-0.52, -0.34, -0.16, 0.03]}, "conductivity_mass_in_electron_masses": {"300 K": [1.5, 1.5, 1.5, 2.2], "600 K": [2.1, 2.1, 2.2, 2.8], "900 K": [3.1, 3.1, 3.2, 3.6]}, "seebeck_mass_in_electron_masses": {"300 K": [2.0, 2.0, 2.1, 2.7], "600 K": [2.7, 2.7, 2.7, 3.3], "900 K": [3.3, 3.3, 3.3, 3.6]}, "highest_power_factor_over_relaxation_time_1e10_W_per_m_K2_s": {"300 K": 8.2, "600 K": 25, "900 K": 35}, "doping_at_that_power_factor_per_cm3": {"300 K": 3e+20, "600 K": 1e+21, "900 K": 1e+21}, "seebeck_coefficient_at_that_power_factor_microvolt_per_K": {"300 K": 131, "600 K": 159, "900 K": 214}, "gap_of_these_bands_eV": 4.56}, "structure": {"cell": {"a": 8.285, "b": 10.42, "c": 5.117}, "sites": [["Sc", "4a", 0, 0.0995, 0], ["Sc", "8b", 0.1929, 0.3967, 0.0573], ["Ga", "4a", 0, 0.3038, 0.5798], ["O", "4a", 0, 0.2844, 0.227], ["O", "4a", 0, 0.4625, 0.7453], ["O", "8b", 0.1617, 0.0236, 0.2779], ["O", "8b", 0.1639, 0.2288, 0.7737]], "relaxed_in": "r²SCAN", "starting_structure": "a calculated one from the Alexandria database"}, "ground_state": {"method": "r²SCAN", "program": "dft", "energy_above_hull_meV_per_atom": 61, "magnetic_order": "none"}, "notes_on_the_results": {"notes": ["The bands have a gap of 4.56 eV, against a gap of 4.56 eV without spin–orbit coupling.", "Within 0.3 eV of their top, the valence bands have maxima at the zone-boundary point k = (0, 1, 0) (one valley), at the zone-boundary point k = (0, 1, 0) (one valley, 0.18 eV lower), at the zone-boundary point k = (0, 1, 0.5) (one valley, in one spin–orbit branch, 0.22 eV lower), at the zone-boundary point k = (0, 1, 0) (one valley, 0.26 eV lower) and further off at other points. Here k is in the reciprocal axes of the conventional cell. Valleys with a barrier of under 15 meV between them count as one. Where the coupling parts the spins, a valley that is named for a point may lie beside it.", "The highest power factor is sought among the dopings of 10¹⁷ to 10²¹ per cm³ that give the coefficient the carriers' own sign, and leave the Fermi level within 0.5 eV of the gap. At 600 and 900 K it is still rising at one of those limits.", "The remaining notes are on the crystal's structure and ground state.", "Another structure of this formula, one from Alexandria in space group R-3, lies 50 meV per atom below the crystal."]}, "run_times": {"this_property": ["r²SCAN+SOC single point with band energies, 3 runs (20 atoms, 48 k-points): from 24 s (bands at 42 k-points) to 72 s (bands at 179 k-points) on 16 vCPUs (AMD EPYC), summing to 2.0 min.", "BoltzTraP2, band interpolation and Boltzmann transport (20 atoms, 42 bands, 209 irreducible k-points): 12 s on 4 vCPUs (AMD EPYC).", "BoltzTraP2, band interpolation and search for valleys (20 atoms, 42 bands, 209 irreducible k-points): 4 s on 4 vCPUs (AMD EPYC).", "Together these used 33 vCPU-minutes."]}}